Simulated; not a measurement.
{"formula": "Sr2La2Mn4O11", "space_group": "I4/mmm", "property": "orbital make-up of the electronic states", "method": {"name": "r²SCAN+U (U = 1.7 eV on Mn), with Löwdin's projections of the states", "program": "our DFT code", "known_error": "In our tests on eleven compounds of Cr to Ni, VASP's U, which acts on other orbitals than our DFT code's, gave the d states 1 to 9 points more of the valence edge, in one made the lowest empty state another band's, and moved the d states' centre up by up to 0.4 eV and the anion's p down by up to 0.6 in the five where those were compared, while another choice of orbitals often changes a share by 10 to 60% of itself."}, "notes": ["Our DFT code projects the states on free atoms' orbitals, made orthogonal by Löwdin's method, and our own script averages over energy, so counts and shares are approximate.", "A shell's centre is the mean energy of the middle 80% of its filled states, over all its element's atoms, and its marks are the means around their 10% and 90% points. Its count includes its share of the bonds, so a formally empty shell has one too.", "What a shell has below the lowest energy that is counted, as in the 2s bands of N, O and F, is left out, so its count can be short.", "Energies are from the Fermi level, and states are counted down to −12 eV. A shell may have gaps between its marks, so its centre is a mean and needn't be a level. Weight in a distant band can pull a mark far out, and the centre too.", "The U lowers the filled states of the shell that it acts on and raises the empty ones, so these figures depend on its size.", "Densities of states are of both spins, and are converged to about 5%, except beside narrow peaks and in dips. Those at the Fermi level are averaged over about 0.1 eV, so beside a steep edge they take in its tail.", "The rest of the states lies in shells that aren't named, such as most elements' outer s, or in no orbital, as between the atoms. Most metals' empty p shells aren't projected on, so their neighbours' counts and shares take in part of that weight.", "The empty d shell of Sr is projected on for the shares, and not for the counts.", "The d shells of Sr and La are wide enough to take in part of the neighbours' states, so their weight in the filled states and at the Fermi level can be too high.", "The f shell of La is empty in the free atom, so its count is mixed in from other states, and its weight in the filled states and at the Fermi level depends much on the projection.", "The remaining notes are on the crystal's structure and ground state.", "r²SCAN+U can choose the wrong magnetic order, or give one to a crystal that really has none."], "caution": "The crystal's structure or ground state is in some doubt; see the notes after the results.", "values": {"filled_shells": {"La 5d": {"electrons_per_atom": 1.1, "centre_eV": -4.22, "lower_mark_eV": -6.3, "upper_mark_eV": -2.3}, "La 4f": {"electrons_per_atom": 0.2, "centre_eV": -3.23, "lower_mark_eV": -5.7, "upper_mark_eV": -2.0}, "Mn 3d": {"electrons_per_atom": 4.9, "centre_eV": -4.41, "lower_mark_eV": -6.5, "upper_mark_eV": -1.7}, "O 2p": {"electrons_per_atom": 5.1, "centre_eV": -3.94, "lower_mark_eV": -6.3, "upper_mark_eV": -2.0}}, "states_at_the_fermi_level_per_eV_per_atom": 0.068, "mean_states_per_eV_per_atom_in_ranges_from_the_fermi_level": {"−1.5 to 0 eV": 0.089, "−0.3 to 0 eV": 0.067, "0 to 0.3 eV": 0.037, "0 to 1.5 eV": 0.07}, "shares_at_the_fermi_level_percent": {"Mn 3d": 51, "O 2p": 40, "the rest": 9}, "states_at_the_fermi_level_per_eV_per_atom_of_its_element": {"Sr 4d": 0.002, "La 5d": 0.001, "La 4f": 0.001, "Mn 3d": 0.16, "O 2p": 0.047}}, "structure": {"cell": {"a": 5.562, "c": 15.217}, "sites": [["Sr", "4c", 0, 0.5, 0], ["La", "4d", 0, 0.5, 0.25], ["Mn", "4e", 0, 0, 0.1204], ["Mn", "4e", 0, 0, 0.373], ["O", "2a", 0, 0, 0], ["O", "4e", 0, 0, 0.2421], ["O", "16m", 0.2415, 0.2415, 0.3756]], "relaxed_in": "r²SCAN+U (U = 1.7 eV on Mn)", "starting_structure": "a calculated one from the Alexandria database"}, "ground_state": {"method": "r²SCAN+U", "program": "our DFT code", "energy_above_hull_meV_per_atom": 46, "magnetic_order": "antiferromagnetic"}, "notes_on_the_results": {"notes": ["Within 1.5 eV of the Fermi level the density of states, per eV and atom and averaged over about 0.1 eV, is highest (0.21) at the lower end of that range. Within 1.5 eV of the Fermi level it is lowest (0.029) at +0.25 eV.", "The remaining notes are on the crystal's structure and ground state.", "The Mn ions lie on a symmetry axis and, by a rough count from the net moment, may have their d level partly filled, and no run started from a Jahn–Teller distortion that alternates from ion to ion. So r²SCAN+U could have missed a gap that needs such a distortion, or an order of the orbitals or charges.", "The electrons with a U may settle in several states, and this is the lowest that a search found in this cell.", "The crystal comes out as a metal with its U, which suits insulators: a U favours moments, and an order of charges or orbitals that would open a gap can be missed."]}, "run_times": {"this_property": ["Our DFT code, r²SCAN+U single point with density of states, 2 runs (38 atoms, 147 k-points, 720-point k-mesh for the density of states, spin-polarised): 5.3 to 6.0 min each on 16 vCPUs (Intel Xeon).", "Of these, the runs added for the analysis of the shells (methods run: r²SCAN+U) used 85 vCPU-minutes.", "Of these, the runs added for the analysis of the Fermi level (methods run: r²SCAN+U) used 97 vCPU-minutes.", "A calculation may also rest on runs that weren't added for it."]}}